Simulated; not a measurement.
{"formula": "Ba4Pd2In3", "space_group": "C2/m", "property": "relaxed structure and formation energy", "method": {"name": "r²SCAN", "program": "dft", "known_error": "On alloys and other crystals with few anions or none in our tests, it missed measured formation enthalpies by 0.05 eV per atom and volumes by 1.5% on average. Its competing phases and elements may have used any of our builds. Put on one zero, their energies agreed within 0.13 meV per atom in nine of ten, but about one magnetic run in fifty ended in another state."}, "notes": ["A learned potential took the relaxation's first steps, and DFT finished it. No distortion of lower symmetry was looked for, except any that an order of spins or orbitals brings, so the crystal may be unstable against one.", "In our tests the cohesive energies of 22 transition metals missed by 0.4 eV per atom on average, and a compound carries its elements' errors in proportion.", "The states at the Fermi level are averaged over about 0.1 eV.", "A label such as Ba1 counts that element's sites, in the structure's order.", "The formation energy is relative to bcc Ba, fcc Pd (ferromagnetic in r²SCAN, unlike the real metal; the moments lower that metal by about 10 meV per Pd atom) and tetragonal In.", "Our list of phases has no other structure of this formula, so none was compared."], "values": {"formation_energy_eV_per_atom": -0.557, "energy_above_hull_meV_per_atom": 65, "cohesive_energy_eV_per_atom": 3.17, "band_gap_eV": 0.0, "states_at_fermi_level_per_eV_per_atom": 0.6, "unenhanced_sommerfeld_coefficient_mJ_per_K2_per_mol_of_atoms": 1.42, "density_g_per_cm3": 5.96, "volume_Å3_per_atom": 34.28, "magnetic_order": "antiferromagnetic", "kind_of_order_is_decided_in_this_method": true, "net_moment_μB_per_formula_unit": 0.0, "dimensions_of_bonding": 3, "is_polar": false, "nearest_neighbours_Å": {"Pd–In": 2.8, "Ba–Pd": 3.24}, "neighbours": {"Ba1": "3 Pd (2 at 3.35 and 1 at 3.90 Å), 4 In (1 at 3.50, 2 at 3.75 and 1 at 3.83 Å) and 7 Ba at 4.05 to 4.39 Å", "Ba2": "2 Pd at 3.24 and 3.70 Å, 6 In (2 at 3.65, 2 at 3.66 and 2 at 3.69 Å) and 6 Ba at 3.89 to 4.39 Å", "Pd": "4 In (2 at 2.80 and 2 at 2.84 Å), 5 Ba at 3.24 to 3.90 Å and 1 Pd at 3.61 Å", "In1": "4 Pd at 2.84 Å, 2 In at 3.19 Å and 6 Ba (4 at 3.69 and 2 at 3.83 Å)", "In2": "2 Pd at 2.80 Å (104° apart), 1 In at 3.19 Å and 7 Ba at 3.50 to 3.75 Å"}, "lowest_mixture_of_other_formulas": [{"formula": "Ba2Pd2In", "space_group": "C2/c", "share_of_atoms": 0.556, "formation_energy_eV_per_atom": -0.656, "structure_is_by_analogy": true}, {"formula": "BaIn", "space_group": "Cmcm", "share_of_atoms": 0.444, "formation_energy_eV_per_atom": -0.579, "structure_is_from": "the Materials Project"}], "energy_above_that_mixture_meV_per_atom": 65}, "structure": {"cell": {"a": 18.156, "b": 4.394, "c": 8.319, "beta": 111.61}, "sites": [["Ba", "4i", 0.2267, 0, 0.1829], ["Ba", "4i", 0.4249, 0, 0.6171], ["Pd", "4i", 0.4111, 0, 0.0493], ["In", "2a", 0, 0, 0], ["In", "4i", 0.0973, 0, 0.7499]], "relaxed_in": "r²SCAN", "before_relaxation": {"source": "a calculated one from the Alexandria database", "space_group": "C2/m", "cell": {"a": 18.245, "b": 4.431, "c": 8.327, "beta": 111.11}, "sites": [["Ba", "4i", 0.2267, 0, 0.1842], ["Ba", "4i", 0.4252, 0, 0.6215], ["Pd", "4i", 0.4098, 0, 0.0488], ["In", "2a", 0, 0, 0], ["In", "4i", 0.0985, 0, 0.7456]]}}, "notes_on_the_results": {"notes": ["The hull is built from a list of measured and predicted phases of these elements, in the same method. Most of those were relaxed by a learned potential and then loosely by DFT, which in a few left the potential's cell as it was. Unlike the crystal, the competing phases and elements weren't searched for opposed orders of spins that no one atom holds, which could lower some of them.", "Each spin is spread over several atoms or lies between them. The spin density's absolute value adds up to 0.85 μB per formula unit, and the moments within atomic spheres, without their signs, to 0.10. The state that counts as parallel spins has a net moment of 0.45 μB per formula unit, though part of that state's own spin density is opposed, so that its absolute value adds up to 0.75. DFT often gives a metal weak moments that the real one lacks, so this one's may not be real."]}, "run_times": {"relaxation_and_ground_state": ["The learned potential PET-MAD, first guess at the structure, which DFT may not use (9 atoms): 17 s on 4 vCPUs (AMD EPYC).", "r²SCAN single point, 2 runs (9 atoms): 16 s (135 k-points, light settings) and 20 s (36 k-points, spin-polarised) on 4 vCPUs (AMD EPYC).", "r²SCAN single point, 10 runs: from 7 s (9 atoms, 128 k-points, spin-polarised, light settings) to 63 s (18 atoms, 64 k-points, spin-polarised, light settings) on 16 vCPUs (AMD EPYC), summing to 4.0 min.", "r²SCAN relaxation (9 atoms, 135 k-points, spin-polarised, 7 steps): 38 s on 16 vCPUs (AMD EPYC).", "r²SCAN single point, 18 runs (spin-polarised, light settings): from 31 s (9 atoms, 48 k-points) to 3.5 min (18 atoms, 36 k-points) on 4 vCPUs (Intel Xeon), summing to 29 min.", "r²SCAN single point, 7 runs (18 atoms, spin-polarised): from 2.2 min to 8.0 min (both of those: 192 k-points) on 16 vCPUs (Intel Xeon), summing to 29 min.", "r²SCAN single point with band energies (18 atoms, 144 k-points, bands at 196 k-points, spin-polarised): 3.6 min on 16 vCPUs (Intel Xeon).", "Together these used 12 vCPU-hours."]}}